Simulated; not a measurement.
{"formula": "LaFe4Sb12", "space_group": "Im-3", "property": "the elastic constants, and the bulk, shear and Young's moduli", "method": {"name": "small strains, starting from the crystal as relaxed in PBE+D3", "program": "our DFT code", "run_in": "PBE+D3", "as_run": ["Our DFT code strained the relaxed crystal, in PBE+D3."], "in_general": "The cell is strained slightly along each independent direction, its atoms are relaxed, and the elastic constants are read from the stresses, in the ground state's own method and magnetic order. The moduli are Hill's means for a dense polycrystal at 0 K. They say how a perfect crystal gives at first, and nothing of when it yields or breaks. Our DFT code, VASP or ABINIT gives the forces and stresses, and our own scripts fit the constants to them. Outside our DFT code they also relax the atoms, and they correct VASP's stress for its cutoff."}, "notes": ["Our DFT code strained the relaxed crystal, in PBE+D3."], "structure": {"cell": {"a": 9.068}, "sites": [["La", "2a", 0, 0, 0], ["Fe", "8c", 0.25, 0.25, 0.25], ["Sb", "24g", 0, 0.1628, 0.3359]], "relaxed_in": "PBE+D3", "starting_structure": "a calculated one from the Materials Project"}, "values": {"bulk_modulus_in_GPa": 98, "shear_modulus_in_GPa": 62, "Young's_modulus_in_GPa": 154}, "notes_on_the_results": {"notes": ["Elastic constants in GPa (atoms relaxed under strains of about 2%): C₁₁ = 215, C₁₂ = 38.9, C₄₄ = 49.1.", "A polycrystal, by Hill's mean: bulk modulus 97.6 GPa, shear modulus 62.2 GPa, Young's modulus 154 GPa, Poisson's ratio 0.24."]}, "run_times": {"this_calculation": ["Our DFT code, PBE+D3 relaxation in a fixed cell for the elastic constants, 3 runs (17 atoms, 9×9×9 k-mesh, spin-polarised): from 53 s (3 steps) to 7.8 min (5 steps) on 16 vCPUs (AMD EPYC), summing to 15 min."]}}